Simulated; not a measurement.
{"formula": "BeSiN2", "space_group": "I-42d", "property": "point defect", "of": {"defect": "O on N's site"}, "method": {"name": "r²SCAN supercell at one k-point, searched from several starting structures in PBEsol, corrected for its size, and set against HSE06's band edges", "program": "VASP 6.6.1, with our DFT code for the band edges and the permittivity, and pydefect 0.10.1 for the correction"}, "notes": ["Charges from +1 to −1 were calculated, in a supercell of 96 atoms whose images lie 9.5 Å apart. There, at one mean-value k-point, away from Γ, VASP relaxed eleven defect structures with PBEsol, and then, with r²SCAN, the best at each charge that the defect held. A relaxation stops, often at its first step in the second functional, once it is predicted to gain under 4 meV more in the first or 8 meV in the second, and that gain is counted. One that runs out of steps may have up to 50 meV left. The size correction (after Kumagai and Oba) uses a static permittivity of 8.2 to 8.4 by axis.", "Aligned by the mean electrostatic potential, HSE06's valence-band top lies 0.69 eV below r²SCAN's, and its conduction-band bottom 0.03 eV below r²SCAN's, whose gap is 4.21 eV with the supercell's settings. Unless it is said below, a deep level stays put while those edges move, so its depth changes by that edge's shift.", "The remaining notes are on the crystal's structure and ground state.", "The gap in r²SCAN is typically 20 to 30% too narrow, by our tests."], "caution": "Some of these results are doubtful; see the notes after them.", "structure": {"cell": {"a": 4.051, "c": 8.116}, "sites": [["Be", "4a", 0, 0, 0], ["Si", "4b", 0, 0, 0.5], ["N", "8d", 0.2558, 0.25, 0.125]], "relaxed_in": "r²SCAN", "starting_structure": "a calculated one from the Alexandria database"}, "values": {"host_band_gap_eV": 4.87, "stable_charges": [1, 0], "transition_levels": [{"charges": "+1/0", "above_valence_band_eV": 4.8, "below_conduction_band_eV": 0.07, "kind": "shallow donor"}], "formation_energy_with_fermi_level_at_valence_band_top_eV": {"+1": -2.32, "0": 2.48}, "formation_energy_with_fermi_level_in_mid_gap_eV": 0.12, "growth_for_these_energies": {"favours_the_defect": "most", "chemical_potentials_from_elements_at_0_K_eV": {"O": -4.86, "N": -2.25}, "in_equilibrium_with": ["elemental Si", "solid Si₃N₄ from the Materials Project", "solid BeO from the Materials Project"]}}, "ground_state": {"method": "r²SCAN", "program": "our DFT code", "energy_above_hull_meV_per_atom": 0, "magnetic_order": "none"}, "notes_on_the_results": {"notes": ["The level (+1/0) is shallow: no deeper state of its electron was found by a search that began in PBEsol, and a hydrogen-like model with a calculated band mass of 0.36 free-electron masses binds it by roughly 0.071 eV.", "At a charge of +1, it has 2 Si at 1.77 Å and 2 Be at 1.93 Å, where N had 2 Si at 1.74 Å and 2 Be at 1.77 Å.", "With the Fermi level at the valence-band top, the formation energy is 8.20 eV at a charge of −1. By these runs that charge is never stable, and in a larger cell the defect may not keep it.", "N₂ and O₂ are taken as no richer than at 1000 K and 1 bar, and all else is at 0 K. With the Fermi level less than 2.32 eV above the valence-band top its energy is below zero, so it would form until it had pushed the Fermi level back.", "Only the nearest neighbours are listed, so longer bonds may be left out. HSE06 often makes so wide a gap too narrow, by a few tenths of an eV or, in the widest, by over 2 eV, so levels may lie further from one edge or both than is given, and one just inside the true gap may be missed. The edges' error also passes into the formation energies of charged states, and of those with a shallow or localised carrier.", "Another form of this crystal is 2 meV per atom lower, so this one may be unstable to a distortion that this supercell can't hold."], "on_the_method": {"known_error": "Twenty donors' levels were 0.15 eV from measured ones on average, but the seven deeper than 0.1 eV were 0.4 off and the worst 1.4; formation energies were 0.5 eV off for Schottky and Frenkel pairs, nearly all in halides, and a like calculation of neutral oxygen vacancies was 0.8 eV off."}}, "run_times": {"this_property": ["Our DFT code, r²SCAN single point (8 atoms, 128 k-points): 5 s on 4 vCPUs (Intel Xeon).", "Our DFT code, HSE06 single point with band energies (8 atoms, 75 k-points, bands at 1 k-point): 8 s on 16 vCPUs (Intel Xeon).", "Our DFT code, r²SCAN single point with band energies (8 atoms, 245 k-points, bands at 4 k-points): 5 s on 4 vCPUs (Intel Xeon).", "Our DFT code, r²SCAN DFPT Γ-point phonons, permittivity and Born charges with their ground state (8 atoms, 128 k-points, further k-points of its own for the field's response): 17 s on 4 vCPUs (AMD EPYC).", "pydefect, finite-size charge corrections, 10 runs: 2 to 4 s each on 4 vCPUs, summing to 25 s.", "Its runs, timed or not, include those on the perfect crystal, and any on an element, but not those behind its hull of competing phases."]}}